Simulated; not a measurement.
{"formula": "HfZrO4", "space_group": "Cmmm", "property": "band gap", "method": {"name": "HSE06, without phonons or spin–orbit coupling, but for the values that name the coupling", "program": "dft"}, "notes": ["The change that spin–orbit coupling makes to the gap is from HSE06 made self-consistent with it."], "caution": "The crystal's structure or ground state is in some doubt; see the notes after the results.", "structure": {"cell": {"a": 6.856, "b": 6.871, "c": 3.239}, "sites": [["Hf", "2a", 0, 0, 0], ["Zr", "2c", 0.5, 0, 0.5], ["O", "4g", 0.3043, 0, 0], ["O", "4j", 0, 0.1935, 0.5]], "relaxed_in": "r²SCAN", "starting_structure": "a calculated one from the Materials Project"}, "values": {"band_gap_eV": 5.3, "gap_type": "direct", "valence_top_at": "Γ", "conduction_bottom_at": "Γ", "least_direct_gap_eV": 5.3, "band_gap_with_spin_orbit_eV": 5.3, "least_direct_gap_with_spin_orbit_eV": 5.3}, "ground_state": {"method": "r²SCAN", "program": "dft", "energy_above_hull_meV_per_atom": 52, "band_gap_eV": 4.2, "band_gap_with_spin_orbit_eV": 4.2, "magnetic_order": "none"}, "notes_on_the_results": {"notes": ["The remaining notes are on the crystal's structure and ground state.", "Another structure of this formula, one from the Materials Project in space group I4_1md, lies 15 meV per atom below the crystal."], "on_the_method": {"known_error": "In our tests on crystals other than halides to which it gave 4 to 6 eV, HSE06 missed 14 measured band gaps by 0.4 eV on average, nearly always too narrow, and 28 edges of absorption by as much, either way."}}, "run_times": {"this_property": ["HSE06 single point, 2 runs (6 atoms): 6 s (64 k-points) and 11 s (54 k-points) on 16 vCPUs (AMD EPYC).", "HSE06+SOC single point (6 atoms, 54 k-points): 38 s on 16 vCPUs (AMD EPYC).", "Together these used 15 vCPU-minutes."]}}